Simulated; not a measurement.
{"molecule": "Ru(EtCp)Et(CO)", "what": "How carbonyl(ethyl)(ethylcyclopentadienyl)ruthenium ionises, takes up an electron and breaks into ions, in the gas", "formula": "C10H14ORu", "ligands": {"EtCp": "ethylcyclopentadienyl", "Et": "ethyl", "CO": "carbonyl"}, "about": "Each species is calculated as one molecule in vacuum, in its lowest form found. Molecules are chosen to fill series, and some have never been made.", "note": "Ru(EtCp)Et(CO) has 1 further Ru–C contact at a bonding distance (2.25 Å) and 1 further Ru–H contact at a bonding distance (1.74 Å).", "series": ["The ions of Ru(EtCp)Et(CO)ₙ, in the gas", "Ions by the loss of EtCp from Ru(EtCp)Et(CO)ₙ, in the gas", "Ions by the loss of Et from Ru(EtCp)Et(CO)ₙ, in the gas"], "method": {"program": "PySCF 2.15.1, with density fitting. Our own code converges most of its orbitals, by direct minimisation, moves the atoms, and does some of its sums in a faster order.", "structures": "Relaxed in ωB97X-D3(BJ) and def2-TZVP (def2-SVP on C and H past 12 atoms), with core potentials beyond Kr, and with diffuse s and p functions for an anion. Differences of its forces gave the harmonic vibrations. Hirshfeld's charges and spins rest on spherical, spin-restricted Hartree–Fock atoms in their ground configurations, with fractional fillings.", "search": "A neutral's shapes, conformers and spins were searched with the learned potential OrbMol-v2, and then with DFT. Each ion was relaxed in its likely spins, first in def2-SVP, from the neutral's structure, from forms that the potential proposed and, with up to 8 atoms, from stretched and bent ones. It's the lowest form that any start reached, even if its bonds changed. Other isomers weren't searched for, and may lie lower.", "energies": "Differences of single points on those structures, with all electrons and scalar relativity (X2C), in x2c-TZVPPall with diffuse s, p and d functions (on H, x2c-TZVPall with a diffuse s). Each electronic state is the lowest found in ωB97X-D3(BJ), and the other methods start from it. Open shells are unrestricted, and so is a singlet where that was found to lower it. The main method is ωB97M-V, whose VV10 term is added after convergence, and B2GP-PLYP is a double hybrid. Each species has the spin that is lowest in ωB97M-V, unless all three other functionals put another lower. PBE0, and r²SCAN more so, tend to spread a hole or an extra electron too widely, which makes such ions too stable. An anion counts only if it holds its electron, in ωB97M-V and at its own structure, since the energy of one that doesn't depends on the basis.", "shared_terms": "Every method's value includes the same spin–orbit shift, from two-component X2C with Boettger's screening, in a split-valence basis, with 30% exact and 70% non-collinear Slater exchange, whose spin part is scaled where a transition metal's spin would otherwise change. In tests that scaling itself lowered a state by up to 0.14 eV (2% of an ionisation energy), and which states had it isn't recorded. The shift can also miss much of a degenerate level's lowering, which matters most in small radicals of heavy metals. Adiabatic values and thresholds are for 0 K, with the same unscaled zero-point energies. Vertical ones have none. An affinity is positive where the anion lies below the neutral.", "neutrals_whose_search_was_refined_in_PBE0-D3(BJ)_in_dft": ["Ru(EtCp)Et(CO)", "EtCp", "C2H5", "CO"]}, "checks_against_measurements": ["On 24 measured vertical ionisation energies of transition metals' compounds (d⁰ and d¹⁰ halides and oxides, metallocenes and two carbonyls), ωB97M-V is off by a mean of 0.22 eV (2.3%), which passes the limit of 5% that was set beforehand, as do its trends. It had no case like this one, so this counts as unchecked.", "On 23 measured adiabatic ionisation energies of transition metals' compounds (small oxides, carbonyls, Cp compounds and three monofluorides), ωB97M-V is off by a mean of 0.22 eV (2.9%), which passes the limit of 5% that was set beforehand, as do its trends. It had no case like this one, so this counts as unchecked.", "On 36 measured adiabatic electron affinities of transition metals' compounds (mostly oxides and carbonyls, with only two halides), ωB97M-V is off by a mean of 0.20 eV (9.8%), which passes the limit of 12% that was set beforehand, as do its trends. It had no case like this one, so this counts as unchecked.", "On 14 measured vertical detachment energies (two thirds of them of metal halides' closed-shell anions), ωB97M-V is off by a mean of 0.13 eV (2.7%), but that is too few to judge. It gave no value for 1 more. Its mean signed error is -2.0%, and its largest is 0.22 eV. Its differences between related molecules are 17% off, and 5 of the 5 that are clearly not zero have the right sign. The other methods' mean errors are PBE0-D3(BJ) 11.1% on 14, r²SCAN-D4 15.0% on 14, B2GP-PLYP-D3(BJ) 5.4% on 14, CCSD(T) 1.2% on 14.", "On 16 measured thresholds of dissociative ionisation (of halomethanes, three hydrides and three carbonyls), ωB97M-V is off by a mean of 0.25 eV (2.1%), which passes the limit of 3% that was set beforehand, as do its trends. It had no case like this one, so this counts as unchecked.", "Vertical affinities and the other thresholds have no check of their own."], "check_of_the_search": "120 of these molecules, of up to 25 atoms, were drawn at random and calculated again from other starts, with twice the search. Of 63 main-group ones, 59 kept their ionisation energies and adiabatic affinity within 0.05 eV (about 0.5% of an ionisation energy), and in 1 a value changed by over 0.2 eV or only one search found the ion. Of 57 with a transition metal, 54 kept their ionisation energies and adiabatic affinity within 0.05 eV (about 0.5% of an ionisation energy), and in none a value changed by over 0.2 eV or only one search found the ion.", "check_in_a_second_code": "Psi4 1.11 repeated ωB97M-V's single points for 56 small molecules drawn at random, from its own first guess and with no search for the electronic state. Of 99 adiabatic ionisation energies and affinities, 88 agree within 0.02 eV (about 0.2% of an ionisation energy, or 1% of an affinity), and 9 differ by over 0.1 eV. In 8 of those Psi4's total energies are the higher, as they would be if it stopped in a higher state. The median difference is 0.3 meV. ", "doubts": ["Some of these results are doubtful; see the notes after them."], "ionisation": {"vertical_ionisation_energy": {"eV": {"ωB97M-V": 7.41, "PBE0-D3(BJ)": 7.33, "r²SCAN-D4": 7.3, "B2GP-PLYP-D3(BJ)": 7.56}, "agreement": "They agree on its sign, and span 0.26 eV (4% of ωB97M-V's).", "of_which_eV": {"spin–orbit": -0.02}}, "adiabatic_ionisation_energy": {"eV": {"ωB97M-V": 6.9, "PBE0-D3(BJ)": 6.88, "r²SCAN-D4": 6.88, "B2GP-PLYP-D3(BJ)": 7.03}, "agreement": "They agree on its sign, and span 0.15 eV (2% of ωB97M-V's).", "of_which_eV": {"zero-point": 0.03, "spin–orbit": 0.0}}, "the_ion's_relaxation_from_the_neutral's_structure_in_ωB97M-V_eV": -0.56, "the_orbital_that_is_emptied_in_ωB97M-V": {"percent_on": {"Ru 4d": 76, "C 2p": 15}, "rms_radius_Å": 1.4, "without_that_electron_it_is_a": "doublet"}}, "attachment": {"adiabatic_electron_affinity": {"the_ion_is": "rearranged", "eV": {"ωB97M-V": 0.67, "PBE0-D3(BJ)": 0.66, "r²SCAN-D4": 0.77, "B2GP-PLYP-D3(BJ)": 0.66}, "agreement": "They agree on its sign, and span 0.11 eV (16% of ωB97M-V's).", "of_which_eV": {"zero-point": 0.09, "spin–orbit": 0.0}}, "anion's_vertical_detachment_energy": {"the_ion_is": "rearranged", "eV": {"ωB97M-V": 1.68, "PBE0-D3(BJ)": 1.7, "r²SCAN-D4": 1.71, "B2GP-PLYP-D3(BJ)": 1.75}, "agreement": "They agree on its sign, and span 0.07 eV (4% of ωB97M-V's).", "of_which_eV": {"spin–orbit": -0.01}}, "the_extra_electron's_orbital_in_the_relaxed_anion_in_ωB97M-V": {"percent_on": {"Ru 4d": 59, "C 2p": 31}, "rms_radius_Å": 1.8, "without_that_electron_it_is_a": "singlet"}, "notes": ["At the neutral's structure, Ru(EtCp)Et(CO)⁻ isn't bound in these calculations, so no vertical affinity is given.", "Ru(EtCp)Et(CO)⁻ has 1 stretched or broken Ru–C bond (3.11 Å) and 1 stretched or broken Ru–H bond (3.25 Å).", "A spectrum is unlikely to show the adiabatic value, since that form is so unlike the neutral, and a barrier may lie between them."]}, "breaking": {"a_threshold_is": "The least energy that an electron has to bring, for two parts at rest in their lowest forms. An ion can appear later than that, since no barrier or rate of breaking is calculated, and attachment happens only at the molecule's resonances, which aren't calculated either. A negative threshold means that the step gives out energy. To break a bond into neutrals or an ion pair, an electron usually has to excite the molecule first, which can take several eV more than the energy given. Only the breaks that are listed were calculated, and another, such as one within a ligand or the loss of H2 or HX, may need less.", "breaks": [{"parts": [{"species": "RuEt(CO)", "name": "carbonyl(ethyl)ruthenium", "spins": {"RuEt(CO)": "doublet", "RuEt(CO)⁺": "singlet", "RuEt(CO)⁻": "singlet"}, "in_ωB97M-V_eV": {"adiabatic ionisation energy, to RuEt(CO)⁺ (rearranged)": 6.94, "adiabatic electron affinity": 0.69}, "notes": ["RuEt(CO) has 1 further Ru–H contact at a bonding distance (1.97 Å).", "RuEt(CO)⁺ has 1 stretched or broken C–H bond (2.14 Å)."]}, {"species": "EtCp", "name": "ethylcyclopentadienyl radical", "spins": {"EtCp": "doublet", "EtCp⁺": "triplet", "EtCp⁻": "singlet"}, "in_ωB97M-V_eV": {"adiabatic ionisation energy": 7.92, "adiabatic electron affinity": 1.67}}], "thresholds": [{"bond dissociation energy at 0 K": "Ru(EtCp)Et(CO) → RuEt(CO) + EtCp", "eV": {"ωB97M-V": 4.11, "PBE0-D3(BJ)": 4.0, "r²SCAN-D4": 3.96, "B2GP-PLYP-D3(BJ)": 4.46}, "agreement": "They agree on its sign, and span 0.50 eV (12% of ωB97M-V's).", "of_which_eV": {"zero-point": -0.17, "spin–orbit": -0.02}}, {"dissociative ionisation": "e⁻ + Ru(EtCp)Et(CO) → RuEt(CO)⁺ (rearranged) + EtCp + 2 e⁻", "eV": {"ωB97M-V": 11.05, "PBE0-D3(BJ)": 11.04, "r²SCAN-D4": 10.9, "B2GP-PLYP-D3(BJ)": 11.44}, "agreement": "They agree on its sign, and span 0.54 eV (5% of ωB97M-V's).", "of_which_eV": {"zero-point": -0.17, "spin–orbit": 0.0}, "dissociation_energy_of_Ru(EtCp)Et(CO)⁺_into_these_in_ωB97M-V_eV": 4.15}, {"dissociative ionisation": "e⁻ + Ru(EtCp)Et(CO) → RuEt(CO) + EtCp⁺ + 2 e⁻", "eV": {"ωB97M-V": 12.04, "PBE0-D3(BJ)": 11.82, "r²SCAN-D4": 11.72, "B2GP-PLYP-D3(BJ)": 12.27}, "agreement": "They agree on its sign, and span 0.55 eV (5% of ωB97M-V's).", "of_which_eV": {"zero-point": -0.14, "spin–orbit": -0.02}, "dissociation_energy_of_Ru(EtCp)Et(CO)⁺_into_these_in_ωB97M-V_eV": 5.14}, {"dissociative attachment": "e⁻ + Ru(EtCp)Et(CO) → RuEt(CO)⁻ + EtCp", "eV": {"ωB97M-V": 3.42, "PBE0-D3(BJ)": 3.24, "r²SCAN-D4": 3.02, "B2GP-PLYP-D3(BJ)": 3.17}, "agreement": "They agree on its sign, and span 0.40 eV (12% of ωB97M-V's).", "of_which_eV": {"zero-point": -0.2, "spin–orbit": -0.01}, "dissociation_energy_of_Ru(EtCp)Et(CO)⁻_into_these_in_ωB97M-V_eV": 4.1}, {"dissociative attachment": "e⁻ + Ru(EtCp)Et(CO) → RuEt(CO) + EtCp⁻", "eV": {"ωB97M-V": 2.45, "PBE0-D3(BJ)": 2.39, "r²SCAN-D4": 2.39, "B2GP-PLYP-D3(BJ)": 2.73}, "agreement": "They agree on its sign, and span 0.34 eV (14% of ωB97M-V's).", "of_which_eV": {"zero-point": -0.19, "spin–orbit": -0.02}, "dissociation_energy_of_Ru(EtCp)Et(CO)⁻_into_these_in_ωB97M-V_eV": 3.12}, {"ion pair": "e⁻ + Ru(EtCp)Et(CO) → RuEt(CO)⁺ (rearranged) + EtCp⁻ + e⁻", "eV": {"ωB97M-V": 9.39, "PBE0-D3(BJ)": 9.42, "r²SCAN-D4": 9.33, "B2GP-PLYP-D3(BJ)": 9.71}, "agreement": "They agree on its sign, and span 0.38 eV (4% of ωB97M-V's).", "of_which_eV": {"zero-point": -0.2, "spin–orbit": 0.0}}]}, {"parts": [{"species": "Ru(EtCp)(CO)", "name": "carbonyl(ethylcyclopentadienyl)ruthenium", "spins": {"Ru(EtCp)(CO)": "doublet", "Ru(EtCp)(CO)⁺": "singlet", "Ru(EtCp)(CO)⁻": "triplet"}, "in_ωB97M-V_eV": {"adiabatic ionisation energy": 6.21, "adiabatic electron affinity": 1.06}}, {"species": "C2H5", "name": "ethyl radical", "spins": {"C2H5": "doublet", "C2H5⁺": "singlet", "C2H5⁻": "singlet"}, "in_ωB97M-V_eV": {"adiabatic ionisation energy": 7.99, "adiabatic electron affinity": -0.24}}], "thresholds": [{"bond dissociation energy at 0 K": "Ru(EtCp)Et(CO) → Ru(EtCp)(CO) + C2H5", "eV": {"ωB97M-V": 2.94, "PBE0-D3(BJ)": 2.9, "r²SCAN-D4": 2.82, "B2GP-PLYP-D3(BJ)": 3.16}, "agreement": "They agree on its sign, and span 0.34 eV (12% of ωB97M-V's).", "of_which_eV": {"zero-point": -0.18, "spin–orbit": -0.01}}, {"dissociative ionisation": "e⁻ + Ru(EtCp)Et(CO) → Ru(EtCp)(CO)⁺ + C2H5 + 2 e⁻", "eV": {"ωB97M-V": 9.15, "PBE0-D3(BJ)": 9.19, "r²SCAN-D4": 9.2, "B2GP-PLYP-D3(BJ)": 9.33}, "agreement": "They agree on its sign, and span 0.18 eV (2% of ωB97M-V's).", "of_which_eV": {"zero-point": -0.14, "spin–orbit": -0.01}, "dissociation_energy_of_Ru(EtCp)Et(CO)⁺_into_these_in_ωB97M-V_eV": 2.25}, {"dissociative ionisation": "e⁻ + Ru(EtCp)Et(CO) → Ru(EtCp)(CO) + C2H5⁺ + 2 e⁻", "eV": {"ωB97M-V": 10.94, "PBE0-D3(BJ)": 11.06, "r²SCAN-D4": 11.11, "B2GP-PLYP-D3(BJ)": 11.25}, "agreement": "They agree on its sign, and span 0.31 eV (3% of ωB97M-V's).", "of_which_eV": {"zero-point": -0.14, "spin–orbit": -0.01}, "dissociation_energy_of_Ru(EtCp)Et(CO)⁺_into_these_in_ωB97M-V_eV": 4.04}, {"dissociative attachment": "e⁻ + Ru(EtCp)Et(CO) → Ru(EtCp)(CO)⁻ + C2H5", "eV": {"ωB97M-V": 1.88, "PBE0-D3(BJ)": 1.73, "r²SCAN-D4": 1.53, "B2GP-PLYP-D3(BJ)": 1.81}, "agreement": "They agree on its sign, and span 0.35 eV (19% of ωB97M-V's).", "of_which_eV": {"zero-point": -0.23, "spin–orbit": 0.0}, "dissociation_energy_of_Ru(EtCp)Et(CO)⁻_into_these_in_ωB97M-V_eV": 2.55}, {"dissociative attachment": "e⁻ + Ru(EtCp)Et(CO) → Ru(EtCp)(CO) + C2H5⁻", "eV": {"ωB97M-V": 3.19, "PBE0-D3(BJ)": 3.29, "r²SCAN-D4": 3.26, "B2GP-PLYP-D3(BJ)": 3.5}, "agreement": "They agree on its sign, and span 0.31 eV (10% of ωB97M-V's).", "of_which_eV": {"zero-point": -0.22, "spin–orbit": -0.01}, "dissociation_energy_of_Ru(EtCp)Et(CO)⁻_into_these_in_ωB97M-V_eV": 3.86}, {"ion pair": "e⁻ + Ru(EtCp)Et(CO) → Ru(EtCp)(CO)⁺ + C2H5⁻ + e⁻", "eV": {"ωB97M-V": 9.4, "PBE0-D3(BJ)": 9.58, "r²SCAN-D4": 9.64, "B2GP-PLYP-D3(BJ)": 9.67}, "agreement": "They agree on its sign, and span 0.27 eV (3% of ωB97M-V's).", "of_which_eV": {"zero-point": -0.18, "spin–orbit": -0.01}}]}, {"parts": [{"species": "Ru(EtCp)Et", "name": "ethyl(ethylcyclopentadienyl)ruthenium", "spins": {"Ru(EtCp)Et": "singlet", "Ru(EtCp)Et⁺": "doublet", "Ru(EtCp)Et⁻": "doublet"}, "in_ωB97M-V_eV": {"adiabatic ionisation energy": 6.39, "adiabatic electron affinity": 0.42}, "notes": ["Ru(EtCp)Et has 1 further Ru–C contact at a bonding distance (2.30 Å) and 1 further Ru–H contact at a bonding distance (1.82 Å)."]}, {"species": "CO", "name": "carbon monoxide", "spins": {"CO": "singlet", "CO⁺": "doublet"}, "in_ωB97M-V_eV": {"adiabatic ionisation energy": 14.21}, "notes": ["No form of CO⁻ was found that holds its electron and lies less than 1 eV above CO, in ωB97X-D3(BJ) and without zero-point energy."]}], "thresholds": [{"bond dissociation energy at 0 K": "Ru(EtCp)Et(CO) → Ru(EtCp)Et + CO", "eV": {"ωB97M-V": 2.03, "PBE0-D3(BJ)": 2.37, "r²SCAN-D4": 2.56, "B2GP-PLYP-D3(BJ)": 2.45}, "agreement": "They agree on its sign, and span 0.53 eV (26% of ωB97M-V's).", "of_which_eV": {"zero-point": -0.13, "spin–orbit": -0.01}}, {"dissociative ionisation": "e⁻ + Ru(EtCp)Et(CO) → Ru(EtCp)Et⁺ + CO + 2 e⁻", "eV": {"ωB97M-V": 8.42, "PBE0-D3(BJ)": 8.67, "r²SCAN-D4": 8.82, "B2GP-PLYP-D3(BJ)": 8.87}, "agreement": "They agree on its sign, and span 0.45 eV (5% of ωB97M-V's).", "of_which_eV": {"zero-point": -0.09, "spin–orbit": -0.01}, "dissociation_energy_of_Ru(EtCp)Et(CO)⁺_into_these_in_ωB97M-V_eV": 1.52}, {"dissociative ionisation": "e⁻ + Ru(EtCp)Et(CO) → Ru(EtCp)Et + CO⁺ + 2 e⁻", "eV": {"ωB97M-V": 16.25, "PBE0-D3(BJ)": 16.35, "r²SCAN-D4": 16.39, "B2GP-PLYP-D3(BJ)": 16.48}, "agreement": "They agree on its sign, and span 0.23 eV (1% of ωB97M-V's).", "of_which_eV": {"zero-point": -0.12, "spin–orbit": -0.01}, "dissociation_energy_of_Ru(EtCp)Et(CO)⁺_into_these_in_ωB97M-V_eV": 9.35}, {"dissociative attachment": "e⁻ + Ru(EtCp)Et(CO) → Ru(EtCp)Et⁻ + CO", "eV": {"ωB97M-V": 1.62, "PBE0-D3(BJ)": 1.97, "r²SCAN-D4": 2.07, "B2GP-PLYP-D3(BJ)": 2.02}, "agreement": "They agree on its sign, and span 0.45 eV (28% of ωB97M-V's).", "of_which_eV": {"zero-point": -0.24, "spin–orbit": 0.0}, "dissociation_energy_of_Ru(EtCp)Et(CO)⁻_into_these_in_ωB97M-V_eV": 2.29}, {"ion pair": "e⁻ + Ru(EtCp)Et(CO) → Ru(EtCp)Et⁻ + CO⁺ + e⁻", "eV": {"ωB97M-V": 15.83, "PBE0-D3(BJ)": 15.95, "r²SCAN-D4": 15.9, "B2GP-PLYP-D3(BJ)": 16.04}, "agreement": "They agree on its sign, and span 0.21 eV (1% of ωB97M-V's).", "of_which_eV": {"zero-point": -0.24, "spin–orbit": 0.0}}]}], "notes": ["In ωB97M-V the lowest dissociative ionisation here is e⁻ + Ru(EtCp)Et(CO) → Ru(EtCp)Et⁺ + CO + 2 e⁻, at 8.42 eV. It's the lowest in the other methods too.", "In ωB97M-V the lowest dissociative attachment here is e⁻ + Ru(EtCp)Et(CO) → Ru(EtCp)Et⁻ + CO, at 1.62 eV. Another is lower in PBE0-D3(BJ), r²SCAN-D4 and B2GP-PLYP-D3(BJ)."]}, "structures": [{"species": "Ru(EtCp)Et(CO)", "spin": "singlet", "in_ωB97X-D3(BJ)": {"parts": [{"part": "Ru", "count": 1, "Hirshfeld_charge_e": 0.29}, {"part": "EtCp", "count": 1, "distances_Å": {"Ru–C": [2.187, 2.214, 2.227, 2.228, 2.231]}, "Hirshfeld_charge_e": -0.07}, {"part": "Et", "count": 1, "distances_Å": {"Ru–C": 2.081}, "Hirshfeld_charge_e": -0.09}, {"part": "CO", "count": 1, "distances_Å": {"Ru–C": 1.855}, "Hirshfeld_charge_e": -0.13}], "angles_degrees": {"C–Ru–C": [92], "C–Ru–EtCp": [128, 129]}, "zero_point_energy_eV": 5.872, "atoms_Å": "Ru 0.000 0.000 0.000; C 0.403 2.189 -0.069; C 0.073 1.817 1.262; C 0.910 2.001 2.501; C 2.416 1.959 2.257; C -1.270 1.278 1.239; C -1.763 1.364 -0.096; C -0.730 1.897 -0.913; H 1.339 2.641 -0.394; H 0.634 2.967 2.960; H 0.626 1.226 3.230; H 2.968 2.073 3.202; H 2.739 2.770 1.585; H 2.709 1.002 1.797; H -1.825 0.930 2.109; H -2.742 1.030 -0.435; H -0.792 2.080 -1.986; C 0.467 -1.320 -1.767; C -0.824 -1.571 -1.087; H 1.193 -0.501 -1.164; H 1.187 -2.150 -1.756; H 0.412 -0.864 -2.764; H -0.938 -2.551 -0.612; H -1.720 -1.285 -1.652; C 0.697 -1.168 1.261; O 1.114 -1.835 2.104"}}, {"species": "Ru(EtCp)Et(CO)⁺", "spin": "doublet", "⟨S²⟩_in_ωB97M-V": 0.76, "spins_relaxed": ["doublet", "quartet"], "starts_relaxed": {"by the learned potential": 40, "by DFT": 4}, "in_ωB97X-D3(BJ)": {"parts": [{"part": "Ru", "count": 1, "Hirshfeld_charge_e": 0.44, "Hirshfeld_spin": 0.68}, {"part": "EtCp", "count": 1, "distances_Å": {"Ru–C": [2.177, 2.178, 2.207, 2.249, 2.266]}, "Hirshfeld_charge_e": 0.34, "Hirshfeld_spin": 0.16}, {"part": "Et", "count": 1, "distances_Å": {"Ru–C": 2.075}, "Hirshfeld_charge_e": 0.15, "Hirshfeld_spin": 0.08}, {"part": "CO", "count": 1, "distances_Å": {"Ru–C": 1.928}, "Hirshfeld_charge_e": 0.07, "Hirshfeld_spin": 0.08}], "angles_degrees": {"C–Ru–C": [85], "C–Ru–EtCp": [120, 128]}, "zero_point_energy_eV": 5.906, "atoms_Å": "Ru 0.000 0.000 0.000; C -0.501 1.590 1.400; C -1.714 1.075 0.808; C -2.900 0.494 1.526; C -2.563 -0.392 2.722; C -1.629 1.364 -0.596; C -0.401 2.040 -0.857; C 0.278 2.217 0.382; H -0.249 1.559 2.460; H -3.517 1.348 1.856; H -3.514 -0.059 0.799; H -3.484 -0.707 3.233; H -1.944 0.134 3.465; H -2.031 -1.303 2.408; H -2.387 1.112 -1.339; H -0.051 2.381 -1.832; H 1.255 2.684 0.521; C -0.030 -1.550 -1.734; C -1.121 -1.592 -0.718; H 0.761 -0.687 -1.532; H 0.623 -2.432 -1.747; H -0.351 -1.269 -2.745; H -1.169 -2.493 -0.098; H -2.114 -1.303 -1.074; C 0.566 -1.241 1.362; O 0.850 -1.946 2.202"}}, {"species": "Ru(EtCp)Et(CO)⁻", "spin": "doublet", "⟨S²⟩_in_ωB97M-V": 0.76, "starts_relaxed": {"by the learned potential": 36, "by DFT": 3}, "in_ωB97X-D3(BJ)": {"parts": [{"part": "Ru", "count": 1, "Hirshfeld_charge_e": 0.22, "Hirshfeld_spin": 0.78}, {"part": "EtCp", "count": 1, "distances_Å": {"Ru–C": [2.264, 2.272, 2.299, 2.306, 2.318]}, "Hirshfeld_charge_e": -0.5, "Hirshfeld_spin": 0.11}, {"part": "Et", "count": 1, "distances_Å": {"Ru–C": 2.121}, "Hirshfeld_charge_e": -0.38, "Hirshfeld_spin": 0.05}, {"part": "CO", "count": 1, "distances_Å": {"Ru–C": 1.808}, "Hirshfeld_charge_e": -0.34, "Hirshfeld_spin": 0.05}], "angles_degrees": {"C–Ru–C": [92], "C–Ru–EtCp": [132, 133]}, "zero_point_energy_eV": 5.78, "atoms_Å": "Ru 0.000 0.000 0.000; C 0.517 2.063 -0.797; C 0.109 2.188 0.570; C 0.926 2.724 1.719; C 2.432 2.507 1.575; C -1.273 1.809 0.650; C -1.703 1.431 -0.652; C -0.606 1.587 -1.549; H 1.497 2.318 -1.201; H 0.723 3.806 1.840; H 0.576 2.239 2.646; H 2.974 2.887 2.458; H 2.829 3.030 0.689; H 2.654 1.435 1.460; H -1.880 1.808 1.556; H -2.694 1.058 -0.912; H -0.619 1.381 -2.620; C -1.833 -1.836 -1.712; C -0.627 -1.877 -0.763; H -1.675 -1.125 -2.543; H -2.068 -2.821 -2.171; H -2.745 -1.504 -1.184; H 0.252 -2.271 -1.320; H -0.822 -2.628 0.026; C 0.888 -0.772 1.372; O 1.459 -1.194 2.312"}}], "notes_on_the_results": {"doubts": ["ωB97M-V lies 0.35 eV outside the other functionals' range for e⁻ + Ru(EtCp)Et(CO) → Ru(EtCp)Et⁻ + CO (and over 0.3 eV for 1 more threshold), so the main value is unsure. In smaller compounds of transition metals where it did so, CCSD(T) usually lay towards the others.", "The triplet of RuEt(CO)⁺ lies too close to its singlet to be sure of its spin.", "The triplet of RuEt(CO)⁻ lies too close to its singlet to be sure of its spin.", "The methods disagree on the spin of EtCp⁺: the singlet is lower in ωB97M-V, by up to 0.08 eV. The relaxed EtCp⁺ is taken as the triplet in every method."]}, "run_times": ["ωB97X-D3(BJ) relaxations of a neutral species, with its vibrations, and its single points in four functionals and with spin–orbit coupling, and its ions at that structure, its Hartree–Fock orbitals and its dipole in small fields, in PySCF, 3 runs (19 to 26 atoms): 1,859 to 1,972 s each on 16 vCPUs (AMD EPYC, Intel Xeon).", "search over the ions' shapes, conformers and spins, with the learned potential OrbMol-v2, 6 runs (7 to 26 atoms): 40 to 349 s each on 4 vCPUs (AMD EPYC).", "ωB97X-D3(BJ) relaxations of a cation, with its vibrations, and its single points in four functionals and with spin–orbit coupling, in PySCF, 3 runs (19 to 26 atoms): 996 to 2,463 s each on 16 vCPUs (AMD EPYC).", "ωB97X-D3(BJ) relaxations of an anion, with its vibrations, and its single points in four functionals and with spin–orbit coupling, in PySCF, 3 runs (19 to 26 atoms): 1,839 to 3,943 s each on 16 vCPUs (AMD EPYC).", "search over shapes, conformers and spins, with the learned potential OrbMol-v2, 3 runs (10 to 24 atoms): 83 to 131 s each on 4 vCPUs (AMD EPYC).", "ωB97X-D3(BJ) relaxations of a neutral species, with its vibrations, and its single points in four functionals and with spin–orbit coupling, and its ions at that structure, its Hartree–Fock orbitals and its dipole in small fields, in PySCF, 3 runs (2 to 10 atoms): 21 to 1,900 s each on 4 vCPUs (AMD EPYC).", "ωB97X-D3(BJ) relaxations of a cation, with its vibrations, and its single points in four functionals and with spin–orbit coupling, in PySCF, 3 runs (2 to 10 atoms): 26 to 1,791 s each on 4 vCPUs (AMD EPYC).", "ωB97X-D3(BJ) relaxations of an anion, with its vibrations, and its single points in four functionals and with spin–orbit coupling, in PySCF, 2 runs (7 to 10 atoms): 101 to 2,653 s each on 4 vCPUs (AMD EPYC, Intel Xeon).", "ωB97X-D3(BJ) relaxations of a neutral species, with its vibrations, and its single points in four functionals and with spin–orbit coupling, and its ions at that structure, its Hartree–Fock orbitals and its dipole in small fields, in PySCF (16 atoms): 939 s on 8 vCPUs (AMD EPYC).", "ωB97X-D3(BJ) relaxations of a cation, with its vibrations, and its single points in four functionals and with spin–orbit coupling, in PySCF (16 atoms): 622 s on 8 vCPUs (AMD EPYC).", "ωB97X-D3(BJ) relaxations of an anion, with its vibrations, and its single points in four functionals and with spin–orbit coupling, in PySCF (16 atoms): 391 s on 8 vCPUs (Intel Xeon).", "ωB97X-D3(BJ) relaxations of an anion, in PySCF (2 atoms): 14 s on 4 vCPUs (AMD EPYC)."]}